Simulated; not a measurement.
{"formula": "Sr2RhO4", "space_group": "I4/mmm", "property": "relaxed structure and formation energy", "method": {"name": "r²SCAN", "program": "dft", "known_error": "On oxides and halides in our tests, it missed measured formation enthalpies by 0.07 eV per atom and volumes by 1% on average. Its competing phases and elements may have used any of our builds. Put on one zero, their energies agreed within 0.13 meV per atom in nine of ten, but about one magnetic run in fifty ended in another state."}, "notes": ["A learned potential took the relaxation's first steps, and DFT finished it. No distortion of lower symmetry was looked for, except any that an order of spins or orbitals brings, so the crystal may be unstable against one.", "The hull is built from a list of measured and predicted phases of these elements, in the same method. Most of those were relaxed by a learned potential and then loosely by DFT, which in a few left the potential's cell as it was.", "In our tests the cohesive energies of 22 transition metals missed by 0.4 eV per atom on average, and a compound carries its elements' errors in proportion.", "The states at the Fermi level are averaged over about 0.1 eV.", "A label such as O1 counts that element's sites, in the structure's order.", "The formation energy is relative to fcc Sr (ferromagnetic in r²SCAN, unlike the real metal; the moments lower that metal by about 8 meV per Sr atom), fcc Rh and O₂ molecules.", "A real form can lie above another if it is made at high pressure or temperature. DFT can also misrank two forms, as r²SCAN puts rutile above anatase, and hcp Co above bcc.", "Without a U, r²SCAN can turn an insulating oxide or halide with moments into a metal.", "The calculation leaves out spin–orbit coupling, which is strong on Rh, and can change or remove the moments, and with them the order and any gap.", "r²SCAN can give a metal moments that are too large, or that the real one lacks, and can choose the wrong order."], "caution": "Some of these results are doubtful; see the notes after them.", "values": {"formation_energy_eV_per_atom": -2.205, "energy_above_hull_meV_per_atom": 12, "cohesive_energy_eV_per_atom": 5.12, "band_gap_eV": 0.0, "states_at_fermi_level_per_eV_per_atom": 0.3, "unenhanced_sommerfeld_coefficient_mJ_per_K2_per_mol_of_atoms": 0.7, "density_g_per_cm3": 5.94, "volume_Å3_per_atom": 13.66, "magnetic_order": "ferromagnetic", "kind_of_order_is_decided_in_this_method": false, "net_moment_μB_per_formula_unit": 1.11, "dimensions_of_bonding": 3, "is_polar": false, "nearest_neighbours_Å": {"Rh–O": 1.94, "Sr–O": 2.43}, "neighbours": {"Sr": "9 O (1 at 2.43, 4 at 2.68 and 4 at 2.76 Å)", "Rh": "6 O (4 at 1.94 and 2 at 2.05 Å) [RhO₆ octahedron]", "O1": "2 Rh at 1.94 Å (180° apart) and 4 Sr at 2.68 Å", "O2": "1 Rh at 2.05 Å and 5 Sr (1 at 2.43 and 4 at 2.76 Å)"}, "shortest_distances_of_other_pairs_Å": {"Sr–Rh": 3.31, "Sr–Sr": 3.68, "Rh–Rh": 3.89}, "lowest_mixture_of_other_formulas": [{"formula": "Sr3Rh2O7", "space_group": "Ccce", "share_of_atoms": 0.686, "formation_energy_eV_per_atom": -2.055, "structure_is_from": "the Materials Project"}, {"formula": "Sr4RhO6", "space_group": "R-3c", "share_of_atoms": 0.314, "formation_energy_eV_per_atom": -2.512, "structure_is_from": "the Materials Project"}], "energy_above_that_mixture_meV_per_atom": -6}, "measured": ["Measured on O4RhSr2 (I41/acd): Sommerfeld coefficient 2.53 mJ/(K² mol of atoms) (from 1.5 to 7 K, from the heat capacity, on a single crystal)."], "structure": {"cell": {"a": 3.889, "c": 12.643}, "sites": [["Sr", "4e", 0, 0, 0.3545], ["Rh", "2a", 0, 0, 0], ["O", "4c", 0, 0.5, 0], ["O", "4e", 0, 0, 0.162]], "relaxed_in": "r²SCAN", "before_relaxation": {"source": "a calculated one from the Materials Project", "space_group": "I4/mmm", "cell": {"a": 3.883, "c": 12.643}, "sites": [["Sr", "4e", 0, 0, 0.3544], ["Rh", "2a", 0, 0, 0], ["O", "4c", 0, 0.5, 0], ["O", "4e", 0, 0, 0.1618]]}}, "notes_on_the_results": {"notes": ["Through its 9 O, Sr shares faces with 5 Sr and 4 Rh, edges with 4 Sr, and corners with 8 Sr and 1 Rh. Through its 6 O, Rh shares faces with 8 Sr, and corners with 2 Sr and 4 Rh (Rh–O–Rh 180°).", "The crystal lies 12 meV per atom above another structure of this formula, one from the Materials Project in space group I4_1/acd. That structure has a formation energy of −2.217 eV per atom and 13.7 Å³ per atom, and is listed with 28 atoms in its primitive cell. On its own mesh of k-points, that structure's gap is zero in r²SCAN (a full calculation may find another magnetic order, and a gap that differs by about 1 eV). The Materials Project or the COD lists a sample in that space group.", "The relaxed crystal is itself among the listed phases, one from the Materials Project, and the Materials Project or the COD lists a sample in its space group.", "The magnetic order is undecided, since the lowest states are too close to rank with confidence.", "Its electrons could fill whole bands, but these overlap the next by at least 1.23 eV."]}, "run_times": {"relaxation_and_ground_state": ["r²SCAN single point, 11 runs: from 5 s (7 atoms, 288 k-points, light settings) to 17 s (7 atoms, 972 k-points, spin-polarised) on 4 vCPUs (AMD EPYC), summing to 98 s.", "r²SCAN single point, 4 runs (spin-polarised): from 8 s (14 atoms, 486 k-points) to 22 s (28 atoms, 144 k-points, light settings) on 16 vCPUs (AMD EPYC), summing to 49 s.", "r²SCAN relaxation, 2 runs (7 atoms, spin-polarised): 6 s (400 k-points, 5 steps) and 10 s (972 k-points, 4 steps) on 16 vCPUs (AMD EPYC).", "r²SCAN single point (14 atoms, 128 k-points, spin-polarised, light settings): 50 s on 16 vCPUs (AMD EPYC).", "r²SCAN single point with band energies (7 atoms, 972 k-points, bands at 210 k-points, spin-polarised): 8 s on 16 vCPUs (AMD EPYC).", "Together these used 39 vCPU-minutes."]}}